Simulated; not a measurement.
{"formula": "W8Mo2Fe", "space_group": "C2/m", "property": "orbital make-up of the electronic states", "method": {"name": "r²SCAN, with Löwdin's projections of the states", "program": "our DFT code", "known_error": "In our tests on 61 crystals, our DFT code and VASP agreed within 0.05 eV on a centre and 1 point on a share nine times in ten, but another choice of orbitals often changes a share by 10 to 60% of itself, and typically moves a centre by 0.1 eV, or by 0.3 for an early metal's d and 0.7 for a metal's p."}, "notes": ["Our DFT code projects the states on free atoms' orbitals, made orthogonal by Löwdin's method, and our own script averages over energy, so counts and shares are approximate.", "A shell's centre is the mean energy of the middle 80% of its filled states, over all its element's atoms, and its marks are the means around their 10% and 90% points. Its count includes its share of the bonds, so a formally empty shell has one too.", "Energies are from the Fermi level, and states are counted down to −12 eV, or −17 for W 5d and Mo 4d. A shell may have gaps between its marks, so its centre is a mean and needn't be a level. Weight in a distant band can pull a mark far out, and the centre too.", "Densities of states are of both spins, and are converged to about 5%, except beside narrow peaks and in dips. Those at the Fermi level are averaged over about 0.1 eV, so beside a steep edge they take in its tail.", "The rest of the states lies in shells that aren't named, such as most elements' outer s, or in no orbital, as between the atoms. Most metals' empty p shells aren't projected on, so their neighbours' counts and shares take in part of that weight.", "These states are calculated without spin–orbit coupling, which would split W 5d.", "The remaining notes are on the crystal's structure and ground state.", "r²SCAN puts the magnetic metals Cr, Fe and Co too low in energy beside many of their compounds, so one that has been made can seem unstable, most of all where that element is among its competing phases.", "r²SCAN can give a metal moments that are too large, or that the real one lacks, and can choose the wrong order."], "caution": "The crystal's structure or ground state is in some doubt; see the notes after the results.", "values": {"filled_shells": {"W 5d": {"electrons_per_atom": 4.9, "centre_eV": -3.08, "lower_mark_eV": -5.3, "upper_mark_eV": -1.1}, "Mo 4d": {"electrons_per_atom": 5.2, "centre_eV": -3.04, "lower_mark_eV": -5.2, "upper_mark_eV": -1.1}, "Fe 3d": {"electrons_per_atom": 6.6, "centre_eV": -2.93, "lower_mark_eV": -4.8, "upper_mark_eV": -1.0}}, "states_at_the_fermi_level_per_eV_per_atom": 0.41, "mean_states_per_eV_per_atom_in_ranges_from_the_fermi_level": {"−1.5 to 0 eV": 0.63, "−0.3 to 0 eV": 0.41, "0 to 0.3 eV": 0.49, "0 to 1.5 eV": 0.69}, "shares_at_the_fermi_level_percent": {"W 5d": 58, "Mo 4d": 17, "Fe 3d": 9, "the rest": 16}, "states_at_the_fermi_level_per_eV_per_atom_of_its_element": {"W 5d": 0.33, "Mo 4d": 0.38, "Fe 3d": 0.41}}, "structure": {"cell": {"a": 16.002, "b": 3.157, "c": 7.017, "beta": 105.23}, "sites": [["W", "4i", 0.0904, 0, 0.4512], ["W", "4i", 0.1803, 0, 0.9081], ["W", "4i", 0.3651, 0, 0.8209], ["W", "4i", 0.4556, 0, 0.2698], ["Mo", "4i", 0.2726, 0, 0.3631], ["Fe", "2a", 0, 0, 0]], "relaxed_in": "r²SCAN", "starting_structure": "a calculated one from the Alexandria database"}, "ground_state": {"method": "r²SCAN", "program": "our DFT code", "energy_above_hull_meV_per_atom": 73, "magnetic_order": "antiferromagnetic"}, "notes_on_the_results": {"notes": ["Within 1.5 eV of the Fermi level the density of states, per eV and atom and averaged over about 0.1 eV, is highest (1.11) at the lower end of that range. Within 1.5 eV of the Fermi level it is lowest (0.40) at −0.05 eV.", "The remaining notes are on the crystal's structure and ground state.", "A non-collinear magnetic order, of which none was calculated, is likely to be lower."]}, "run_times": {"this_property": ["Our DFT code, r²SCAN single point with density of states (22 atoms, 165 k-points, 1,050-point k-mesh for the density of states, spin-polarised): 6.9 min on 16 vCPUs (AMD EPYC)."]}}